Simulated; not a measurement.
{"formula": "CaFe3Ti4O12", "space_group": "Im-3", "property": "orbital make-up of the electronic states", "method": {"name": "r²SCAN+U (U = 2.5 eV on Fe and 1.4 eV on Ti), with Löwdin's projections of the states", "program": "our DFT code", "known_error": "In our tests on eleven compounds of Cr to Ni, VASP's U, which acts on other orbitals than our DFT code's, gave the d states 1 to 9 points more of the valence edge, in one made the lowest empty state another band's, and moved the d states' centre up by up to 0.4 eV and the anion's p down by up to 0.6 in the five where those were compared, while another choice of orbitals often changes a share by 10 to 60% of itself."}, "notes": ["Our DFT code projects the states on free atoms' orbitals, made orthogonal by Löwdin's method, and our own script averages over energy, so counts and shares are approximate.", "A shell's centre is the mean energy of the middle 80% of its filled states, over all its element's atoms, and its marks are the means around their 10% and 90% points. Its count includes its share of the bonds, so a formally empty shell has one too.", "What a shell has below the lowest energy that is counted, as in the 2s bands of N, O and F, is left out, so its count can be short.", "Energies are from the valence-band top, and states are counted down to −12 eV. A shell may have gaps between its marks, so its centre is a mean and needn't be a level. Weight in a distant band can pull a mark far out, and the centre too.", "The U lowers the filled states of the shell that it acts on and raises the empty ones, so these figures depend on its size.", "The shares of the highest filled and the lowest empty state are means over any states that are degenerate with them. Those within 0.3 eV can differ, since a flatter band nearby can outweigh that state.", "The rest of the states lies in shells that aren't named, such as most elements' outer s, or in no orbital, as between the atoms. Most metals' empty p shells aren't projected on, so their neighbours' counts and shares take in part of that weight.", "The empty d shell of Ca is projected on for the shares, and not for the counts.", "The d shell of Ca is wide enough to take in part of the neighbours' states, so its weight in the filled states can be too high.", "The remaining notes are on the crystal's structure and ground state.", "The measured crystal that matches it was made under high pressure, and may be only metastable at normal pressure.", "In our tests on oxides, the gap in r²SCAN with a U missed measured ones by 0.5 eV on average, and was about as often too wide as too narrow.", "r²SCAN+U can choose the wrong magnetic order, or give one to a crystal that really has none."], "caution": "The crystal's structure or ground state is in some doubt; see the notes after the results.", "values": {"filled_shells": {"Fe 3d": {"electrons_per_atom": 6.1, "centre_eV": -3.47, "lower_mark_eV": -5.9, "upper_mark_eV": -0.3}, "Ti 3d": {"electrons_per_atom": 1.9, "centre_eV": -4.58, "lower_mark_eV": -6.0, "upper_mark_eV": -2.1}, "O 2p": {"electrons_per_atom": 5.0, "centre_eV": -3.75, "lower_mark_eV": -5.8, "upper_mark_eV": -1.9}}, "shares_within_0.3_eV_of_the_valence_band_top_percent": {"Fe 3d": 88, "O 2p": 9, "Ti 3d": 2, "the rest": 1}, "shares_within_0.3_eV_of_the_conduction_band_bottom_percent": {"Ti 3d": 95, "O 2p": 3, "Fe 3d": 1}, "shares_of_the_highest_filled_state_percent": {"Fe 3d": 85, "O 2p": 15, "the rest": 1}, "shares_of_the_lowest_empty_state_percent": {"Ti 3d": 100}, "other_spins_edge_below_the_valence_band_top_eV": 0.27, "other_spins_edge_above_the_conduction_band_bottom_eV": 0.05, "top_and_bottom_have_opposite_spins": true}, "structure": {"cell": {"a": 7.48}, "sites": [["Ca", "2a", 0, 0, 0], ["Fe", "6b", 0, 0.5, 0.5], ["Ti", "8c", 0.25, 0.25, 0.25], ["O", "24g", 0, 0.1882, 0.2986]], "relaxed_in": "r²SCAN+U (U = 2.5 eV on Fe and 1.4 eV on Ti)", "starting_structure": "a measured one from the Crystallography Open Database"}, "ground_state": {"method": "r²SCAN+U", "program": "our DFT code", "energy_above_hull_meV_per_atom": 29, "magnetic_order": "ferromagnetic", "kind_of_order_is_decided_in_this_method": false}, "notes_on_the_results": {"notes": ["The remaining notes are on the crystal's structure and ground state.", "The magnetic order is undecided, since the lowest states are too close to rank with confidence.", "The gap depends on the order: in r²SCAN+U and on the same k-points, another state, with opposed spins and no net moment, has a gap that is 0.12 eV wider.", "The electrons with a U may settle in several states, and this is the lowest that a search found in this cell."]}, "run_times": {"this_property": ["Our DFT code, r²SCAN+U single point with density of states, 2 runs (20 atoms, 5×5×5 k-mesh, 11×11×11 k-mesh for the density of states, spin-polarised): 23 to 27 s each on 16 vCPUs (AMD EPYC).", "Of these, the runs added for the analysis of the shells (methods run: r²SCAN+U) used 6.1 vCPU-minutes.", "Of these, the runs added for the analysis of the band edges (methods run: r²SCAN+U) used 7.2 vCPU-minutes.", "A calculation may also rest on runs that weren't added for it."]}}